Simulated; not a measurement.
{"formula": "Cu3Co(PO4)4", "space_group": "Pm", "property": "band gap and magnetic moments under pressure", "method": {"name": "r²SCAN+U (U = 2.3 eV on Co), from cells of slightly less and more volume with the shape and atoms relaxed, at 0 K", "program": "dft", "known_error": "In our tests of r²SCAN on nine mostly stiff crystals without moments, the gap's dE/d ln V was on average 1.0 eV from the measured one and its dE/dP 7 meV per GPa, though a soft crystal's error per GPa can be many times that, and those tests say nothing of a magnet's slopes."}, "notes": ["The remaining notes are on the crystal's structure and ground state.", "r²SCAN binds monovalent Cu in oxides too weakly against divalent Cu and the metal, by about 0.1 eV for each Cu atom in our test against measurement. So it makes Cu₂O unstable against CuO and Cu, though the real one is stable.", "In our tests on oxides, the gap in r²SCAN with a U missed measured ones by 0.5 eV on average, and was about as often too wide as too narrow.", "r²SCAN+U can choose the wrong magnetic order, or give one to a crystal that really has none."], "caution": "Some of these results are doubtful; see the notes after them.", "values": {"gap_slope_with_pressure_meV_per_GPa": -14.9, "gap_slope_with_log_volume_eV": 0.57, "least_direct_gap_slope_with_log_volume_eV": 0.54, "log_moment_slope_with_log_volume": -0.01, "hydrostatic_bulk_modulus_GPa": 38.3}, "structure": {"cell": {"a": 5.023, "b": 5.906, "c": 9.932, "beta": 93.37}, "sites": [["Cu", "1a", 0, 0, 0], ["Cu", "1a", 0.2311, 0, 0.5], ["Cu", "1b", 0.5038, 0.5, 0.8791], ["Co", "1b", 0.8253, 0.5, 0.3939], ["P", "1a", 0.42, 0, 0.8046], ["P", "1a", 0.805, 0, 0.2919], ["P", "1b", 0.327, 0.5, 0.5799], ["P", "1b", 0.9561, 0.5, 0.0812], ["O", "1a", 0.1094, 0, 0.326], ["O", "1a", 0.1221, 0, 0.8288], ["O", "1a", 0.4481, 0, 0.6509], ["O", "1a", 0.7739, 0, 0.1375], ["O", "1b", 0.0188, 0.5, 0.2328], ["O", "1b", 0.2736, 0.5, 0.7303], ["O", "1b", 0.62, 0.5, 0.5586], ["O", "1b", 0.6516, 0.5, 0.0527], ["O", "2c", 0.0922, 0.2992, 0.0132], ["O", "2c", 0.1585, 0.3066, 0.5067], ["O", "2c", 0.5775, 0.1986, 0.87], ["O", "2c", 0.6733, 0.2095, 0.3523]], "relaxed_in": "r²SCAN+U (U = 2.3 eV on Co)", "starting_structure": "a calculated one from the Materials Project"}, "ground_state": {"method": "r²SCAN+U", "program": "dft", "energy_above_hull_meV_per_atom": 87, "band_gap_eV": 0.07, "magnetic_order": "antiferromagnetic", "kind_of_order_is_decided_in_this_method": false}, "notes_on_the_results": {"notes": ["With 1% less and more volume (steps of 0.01 in ln V), and the shape and atoms relaxed, in the same magnetic order, the pressure changes by +0.40 and −0.37 GPa, which is a bulk modulus of 38.3 GPa. Each 1% of volume changes a by 0.67%, b by 0.11% and c by 0.24%, and the angles too.", "The r²SCAN+U gap changes by −6 meV when squeezed and by +5 meV when stretched, so dE/d ln V is 0.57 eV and dE/dP is −14.9 meV per GPa.", "The least direct gap changes by −5 meV when squeezed and by +5 meV when stretched, so its dE/d ln V is 0.54 eV and its dE/dP is −14.2 meV per GPa.", "The integral of the spin density's size, which is 0.17 μB per atom, changes by +0.01% when squeezed and by −0.01% when stretched, so d ln m/d ln V is −0.01.", "Its elastic constants didn't settle whether the structure is mechanically stable, and these results are for it with its symmetry kept.", "A slope of under 1 eV in the volume is within the method's error, so even its sign is unsure."]}, "run_times": {"this_property": ["r²SCAN+U relaxation in a fixed cell, 7 runs (48 atoms, 180 k-points, spin-polarised): from 3.2 min (1 step) to 11 min (6 steps) on 16 vCPUs, summing to 51 min.", "r²SCAN+U single point with band energies, 3 runs (48 atoms, 180 k-points, bands at 131 k-points, spin-polarised): 5.2 to 5.7 min each on 16 vCPUs (AMD EPYC), summing to 16 min.", "Together these used 18 vCPU-hours."]}}